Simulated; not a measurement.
{"formula": "RbLiOsO4", "space_group": "I-4", "property": "effective masses", "method": {"name": "r²SCAN without spin–orbit coupling or phonons, as the bare bands' conductivity masses, averaged over each edge's carriers at 300 K", "program": "The DFT code and BoltzTraP2 26.3.1"}, "notes": ["A carrier's mass is the harmonic mean over directions.", "The distance to the next band is the least at one k-point, among the states within 0.1 eV of the edge.", "Spin–orbit coupling on its heavy atoms can change the masses markedly.", "Values are capped at 50 mₑ. A heavier mass is only rough, and the interpolation's noise can make it far too light.", "Coordinates of k are in the reciprocal axes of the conventional cell.", "The remaining notes are on the crystal's structure and ground state.", "The gap in r²SCAN is typically 20 to 30% too narrow, by our tests."], "caution": "Some of these results are doubtful; see the notes after them.", "values": {"electron_mass_mₑ": 8.7, "electron_masses_by_direction_mₑ": {"in the ab plane": 7.9, "along c": 11}, "electron_density_of_states_mass_mₑ": 8.8, "effective_density_of_conduction_states_at_300_K_per_cm3": 6.5e+20, "conduction_bottom_at": "Γ", "distance_to_the_next_conduction_band_eV": 0.42, "hole_mass_mₑ": 25, "hole_masses_by_direction_mₑ": {"in the ab plane": 17, "along c": "over 50"}, "hole_density_of_states_mass_mₑ": 26, "effective_density_of_valence_states_at_300_K_per_cm3": 3.3e+21, "valence_top_at": "zone-boundary point k = (0.5, 0.5, 0)", "distance_to_the_next_valence_band_eV": 2.23}, "structure": {"cell": {"a": 5.999, "c": 7.41}, "sites": [["Rb", "2a", 0, 0, 0], ["Li", "2b", 0, 0, 0.5], ["Os", "2c", 0, 0.5, 0.25], ["O", "8g", 0.1021, 0.2414, 0.3321]], "relaxed_in": "r²SCAN", "starting_structure": "a calculated one from the Alexandria database"}, "ground_state": {"method": "r²SCAN", "program": "dft", "energy_above_hull_meV_per_atom": 114, "magnetic_order": "none"}, "notes_on_the_results": {"notes": ["Holes, whose edge lies at the zone-boundary point k = (0.5, 0.5, 0): 17.3 mₑ in the ab plane and 220 along c, with a harmonic mean of 25.0. Their density-of-states mass, with all bands and valleys, is 25.7 mₑ. At the edge's own wavevector, the next band lies 2.23 eV lower. Among the states within 0.1 eV of the edge, that vertical distance is no smaller.", "With spin–orbit coupling the conduction bottom is at a point near k = (0.17, 0.17, 0), so the electrons' masses may differ from these.", "The gap of these bands, 1.31 eV, is well under HSE06's with spin–orbit coupling, 2.42, but HSE06 can overstate the gaps of such compounds, so either may be the nearer."], "on_the_method": {"known_error": "We have no test on bands as narrow as its electrons' and holes', whose masses depend strongly on the functional, and whose real carriers often hop as small polarons."}}, "run_times": {"this_property": ["r²SCAN single point with band energies (7 atoms, 4×4×4 k-mesh, bands at 60 k-points): 12 s on 4 vCPUs (Intel Xeon).", "r²SCAN single point with band energies, 3 runs (7 atoms, 4×4×4 k-mesh): from 6 s (bands at 257 k-points) to 17 s (bands at 320 k-points) on 16 vCPUs (Intel Xeon), summing to 31 s.", "BoltzTraP2, band interpolation and Boltzmann transport (7 atoms, 3 bands, 277 irreducible k-points): 4 s on 4 vCPUs (AMD EPYC).", "Together these used 9.3 vCPU-minutes."]}}